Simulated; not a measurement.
{"material": "amorphous Al₇₉B₂₁ oxide", "nominal_atomic_percent": {"Al": 31.6, "B": 8.4, "O": 60.0}, "how_its_cells_were_made": "The learned potential PET-MAD-S 1.6 cooled 6 melts of about 100 atoms (starting temperature 3400 to 4000 K) at 93 to 110 K/ps, with its pressure corrected to DFT's, to 45% of their starting temperature, and then to 300 K in a few ps. VASP, in r²SCAN+rVV10 without spin, then relaxed each glass's atoms and volume at 0 K. Springs kept the hot anions from pairing. So fast a quench leaves more disorder than a real glass has, and the composition may really crystallise or unmix.", "cell": "Number 5 of 6. One cell's values scatter about the glass's.", "atoms_in_the_cell": {"Al": 32, "B": 8, "O": 60}, "structure": {"method": "A learned potential's quench, last relaxed in r²SCAN+rVV10 by our DFT code.", "cubic_cell_side_angstrom": 9.99, "positions_angstrom": {"Al": [[4.48, 7.97, 5.92], [5.89, 7.88, 8.55], [9.02, 0.37, 0.43], [6.0, 0.72, 9.58], [4.97, 2.72, 7.92], [3.28, 7.34, 9.01], [5.28, 2.09, 4.78], [9.71, 0.98, 5.61], [0.22, 7.09, 1.14], [0.94, 2.33, 0.34], [5.42, 9.58, 4.11], [6.97, 0.3, 2.26], [4.48, 4.88, 5.81], [2.43, 8.32, 3.18], [6.2, 4.02, 3.0], [2.24, 9.9, 0.53], [8.43, 7.52, 8.68], [4.74, 6.79, 3.27], [0.57, 3.09, 3.65], [0.83, 8.47, 8.54], [7.22, 5.07, 6.97], [3.8, 3.08, 1.05], [0.2, 0.05, 2.99], [8.41, 8.06, 3.28], [9.9, 7.91, 5.56], [6.72, 6.6, 1.28], [8.86, 2.34, 7.76], [3.09, 0.73, 7.66], [9.72, 4.76, 8.93], [1.63, 3.47, 7.27], [6.89, 3.25, 0.39], [6.65, 0.35, 6.77]], "B": [[2.03, 9.17, 5.86], [1.86, 5.85, 7.15], [8.91, 3.68, 1.66], [4.62, 8.74, 1.09], [2.69, 1.27, 3.93], [2.4, 5.51, 2.09], [8.92, 5.31, 4.73], [4.84, 4.95, 9.7]], "O": [[6.56, 2.37, 8.85], [4.44, 8.55, 9.64], [7.21, 6.74, 7.57], [3.33, 9.13, 1.71], [8.4, 4.07, 7.89], [8.62, 9.65, 2.14], [5.64, 1.77, 6.43], [1.94, 0.15, 3.62], [1.76, 7.96, 0.04], [2.21, 2.53, 3.97], [3.13, 4.37, 1.96], [2.96, 6.54, 2.89], [7.8, 4.83, 5.32], [1.18, 5.68, 1.55], [6.64, 9.55, 8.33], [6.16, 5.02, 0.16], [8.46, 6.91, 1.91], [1.91, 9.98, 8.73], [9.72, 1.58, 3.95], [3.09, 2.44, 7.16], [9.0, 6.75, 4.6], [3.28, 9.36, 6.39], [4.01, 1.02, 4.24], [4.1, 8.4, 4.06], [6.1, 5.72, 2.78], [2.66, 1.8, 0.68], [6.39, 1.15, 3.75], [5.5, 2.99, 1.68], [0.28, 2.48, 6.62], [5.12, 3.77, 4.45], [9.59, 6.4, 9.48], [0.67, 0.62, 1.23], [4.55, 7.37, 7.56], [5.86, 9.14, 5.78], [8.6, 4.03, 0.38], [9.33, 8.89, 9.53], [4.49, 1.06, 8.67], [1.11, 0.08, 6.25], [1.14, 3.62, 9.08], [4.81, 6.39, 5.08], [2.03, 7.09, 7.71], [7.03, 7.57, 9.84], [1.69, 8.02, 5.15], [9.52, 1.67, 9.27], [2.83, 5.0, 6.57], [9.27, 9.24, 4.57], [0.71, 8.25, 2.53], [5.15, 7.55, 1.68], [5.55, 9.91, 1.17], [4.34, 3.67, 9.41], [9.98, 4.58, 4.3], [7.87, 3.62, 2.53], [3.96, 5.93, 9.68], [5.55, 4.35, 7.1], [6.72, 8.68, 3.31], [0.69, 5.16, 7.27], [9.61, 8.0, 7.27], [0.19, 3.16, 1.87], [7.46, 1.32, 0.81], [8.26, 1.04, 6.66]]}}, "density": {"method": "The volume that VASP's r²SCAN+rVV10 gave after the learned potential's quench.", "known_error": "It was 4% from the measured density (root mean square) in 45 oxide glasses and dense films.", "g_per_cm3": 3.18}, "thermal_conductivity": {"method": "Calculated by the harmonic theory of Allen and Feldman, in r²SCAN+rVV10 without spin, by our plane-wave PAW DFT code. That relaxed the cell's atoms again at its volume, to 0.003 eV/Å, and found its force constants by perturbation theory, at 500 eV and Γ. They were interpolated to 4×4×4 wavevectors, with the long-ranged forces of the Born charges. A mode's diffusivity sums its couplings to the others by the heat flux, and we gave that sum's delta function a Gaussian's standard deviation of 1.6 meV, which is four spacings of the lower half of the modes. The modes have Bose–Einstein statistics, and the structure is frozen at every temperature. Anharmonicity, the long free paths of sound waves, any electrons' heat and a film's interfaces are left out.", "known_error": "It usually reads low, and it failed its check on films. For about 55 bulk oxide glasses at room temperature, it gave a median 0.8 of the measured value, and 0.65 to 1.1 for eight in ten. About a quarter of those were measured as diffusivities, which we multiplied by our own heat capacities. For 19 oxide and nitride films the median was 0.8 too, but that range was 0.5 to 1.6, and it predicted the changes between one laboratory's films no better than assuming none. In–Zn and In–Ga–Zn oxides read 0.45 to 0.75, and no oxide of Hf or Zr could be checked. Other temperatures are nearly unchecked, and the cold values can be much lower still, as Si₃N₄'s was at 100 K.", "cautions": ["Some of these results are doubtful; see the notes after them."], "at_300_k_w_per_m_k": 1.42, "along_x_y_and_z_at_300_k_w_per_m_k": [1.49, 1.38, 1.38], "by_temperature_w_per_m_k": {"100 K": 0.522, "150 K": 0.841, "200 K": 1.09, "250 K": 1.28, "300 K": 1.42, "400 K": 1.6, "500 K": 1.7, "600 K": 1.76}, "notes_on_the_results": {"cautions": ["In this cell, halving or doubling the Gaussian changes the value at 100 K by 11%."]}}, "dielectric_response": {"method": "Perturbation theory in r²SCAN+rVV10 by our DFT code, on a shifted 2×2×2 mesh, with the ions' part from the harmonic modes at Γ. One soft mode can dominate that part in a cell.", "known_error": "These weren't themselves checked against measurements. In 356 oxide cells both constants were a median 2% above those of a method in VASP, whose static constant erred by about 25% against measured oxides. That one was 1.6 to 1.8 times too high for five of nine films with much La or Zr, and only 0.4 to 0.6 of the four highest measured constants, those of Nb₂O₅, SrTa₂O₆, LaLuO₃ and a bismuth borate.", "electronic_dielectric_constant": 2.83, "static_dielectric_constant": 8.25, "mean_born_charges_e": {"Al": 2.85, "B": 2.2, "O": -1.81}}, "run_times": ["r²SCAN+rVV10 relaxation, perturbation theory with a field and Allen–Feldman sums in our DFT code (100 atoms): 300 s on 16 vCPUs (AMD EPYC)."]}